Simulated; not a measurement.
{"formula": "LaAgSn2", "space_group": "P4/nmm", "property": "orbital make-up of the electronic states", "method": {"name": "r²SCAN, with Löwdin's projections of the states", "program": "our DFT code", "known_error": "In our tests on 61 crystals, our DFT code and VASP agreed within 0.05 eV on a centre and 1 point on a share nine times in ten, but another choice of orbitals often changes a share by 10 to 60% of itself, and typically moves a centre by 0.1 eV, or by 0.3 for an early metal's d and 0.7 for a metal's p."}, "notes": ["Our DFT code projects the states on free atoms' orbitals, made orthogonal by Löwdin's method, and our own script averages over energy, so counts and shares are approximate.", "A shell's centre is the mean energy of the middle 80% of its filled states, over all its element's atoms, and its marks are the means around their 10% and 90% points. Its count includes its share of the bonds, so a formally empty shell has one too.", "Energies are from the Fermi level, and states are counted down to −12 eV, or −17 for La 5d, Sn 5s and Sn 5p. A shell may have gaps between its marks, so its centre is a mean and needn't be a level. Weight in a distant band can pull a mark far out, and the centre too.", "Densities of states are of both spins, and are converged to about 5%, except beside narrow peaks and in dips. Those at the Fermi level are averaged over about 0.1 eV, so beside a steep edge they take in its tail.", "The rest of the states lies in shells that aren't named, such as most elements' outer s, or in no orbital, as between the atoms. Most metals' empty p shells aren't projected on, so their neighbours' counts and shares take in part of that weight.", "The d shell of La is wide enough to take in part of the neighbours' states, so its weight in the filled states and at the Fermi level can be too high.", "The f shell of La is empty in the free atom, so its count is mixed in from other states, and its weight in the filled states and at the Fermi level depends much on the projection.", "These states are calculated without spin–orbit coupling, which would split Sn 5p."], "values": {"filled_shells": {"La 5d": {"electrons_per_atom": 2.3, "centre_eV": -2.02, "lower_mark_eV": -6.7, "upper_mark_eV": -0.3}, "La 4f": {"electrons_per_atom": 0.1, "centre_eV": -1.47, "lower_mark_eV": -5.3, "upper_mark_eV": -0.2}, "Ag 4d": {"electrons_per_atom": 9.8, "centre_eV": -4.97, "lower_mark_eV": -5.6, "upper_mark_eV": -4.1}, "Sn 5s": {"electrons_per_atom": 1.5, "centre_eV": -6.92, "lower_mark_eV": -8.4, "upper_mark_eV": -3.2}, "Sn 5p": {"electrons_per_atom": 2.7, "centre_eV": -1.93, "lower_mark_eV": -5.5, "upper_mark_eV": -0.5}}, "states_at_the_fermi_level_per_eV_per_atom": 0.47, "mean_states_per_eV_per_atom_in_ranges_from_the_fermi_level": {"−1.5 to 0 eV": 0.73, "−0.3 to 0 eV": 0.52, "0 to 0.3 eV": 0.56, "0 to 1.5 eV": 0.4}, "shares_at_the_fermi_level_percent": {"Sn 5p": 51, "La 5d": 33, "La 4f": 5, "Ag 4d": 3, "Sn 5s": 3, "the rest": 5}, "states_at_the_fermi_level_per_eV_per_atom_of_its_element": {"La 5d": 0.62, "La 4f": 0.088, "Ag 4d": 0.065, "Sn 5s": 0.028, "Sn 5p": 0.47}}, "structure": {"origin_choice": 2, "cell": {"a": 4.572, "c": 10.172}, "sites": [["La", "2c", 0.25, 0.25, 0.2451], ["Ag", "2a", 0.75, 0.25, 0], ["Sn", "2b", 0.75, 0.25, 0.5], ["Sn", "2c", 0.25, 0.25, 0.8276]], "relaxed_in": "r²SCAN", "starting_structure": "a calculated one from the Alexandria database"}, "ground_state": {"method": "r²SCAN", "program": "our DFT code", "energy_above_hull_meV_per_atom": 85, "magnetic_order": "none"}, "notes_on_the_results": {"notes": ["Within 1.5 eV of the Fermi level the density of states, per eV and atom and averaged over about 0.1 eV, is highest (1.16) at −0.75 eV. It stays above half of that from −1.68 to −0.48 eV, which reaches beyond those 1.5 eV. Within 1.5 eV of the Fermi level it is lowest (0.24) at +1.00 eV."]}, "run_times": {"this_property": ["Our DFT code, r²SCAN single point with density of states (8 atoms, 256 k-points, 1,372-point k-mesh for the density of states): 16 s on 16 vCPUs (Intel Xeon)."]}}